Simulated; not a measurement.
{"material": "Pm-3m PrMg(110) on Pm-3m YbPd(110)", "family": "joints between two conductors", "design": {"substrate": "YbPd", "film": "PrMg", "fit": 1}, "method": "Our DFT code. r²SCAN+rVV10 with PAW at 480 eV and a dipole correction, on two stoichiometric slabs that meet at one interface, in vacuum. Each slab is about 12 Å thick. The learned potential PET-MAD, with D3, thins the strained film, relaxes each slab's far face, and searches the placings of a few stored endings. It moves a magnetic metal, and some other magnets, only as a whole, and those thin as a usual metal does. For up to three pairs of endings, DFT then relaxes up to 6 Å on each side of the interface, with the rest of the film rigid, and the same atoms of each slab alone. The values are those of the pair with the highest work of separation less the cost of its two cuts, which is the potential's less what the bare slabs gain in DFT. The crystals were relaxed once beforehand in VASP's r²SCAN+rVV10, and PET-MAD ranked their faces.", "check_against_measurements": {"summary": "The works were compared with published values for 30 pairs. The 6 pairs of solid elements, whose values rest on estimated surface energies, were 0.27 J/m² off (root mean square), but the 24 of a metal on a carbide, nitride or boride, mostly measured as liquid drops and then raised by 28% (the median by which the solid metals' calculated surface energies exceed their liquids' measured surface tensions), were 1.3 J/m² too high on average, and their differences hardly beat predicting none (1.15 against 1.26 J/m²). The work functions of 41 faces, nearly all of elements, were 0.31 eV off, and 0.11 eV too low on average. Works between other compounds, and the distance, are unchecked. About a fifth of the library was added after this comparison: most of its magnets, ordered alloys and semimetals, every crystal of over 24 atoms, and those with Pr, Nd or a noble gas.", "properties": {"work of separation": {"bar": "missed, with an error in a change of 1.18 J/m², against a bar of 0.45 and 1.44 for predicting no change", "least_change_taken_as_resolved": "1.45 J/m²"}, "contact potential": {"bar": "missed, with an error in a change of 0.41 eV, against a bar of 0.30 and 0.82 for predicting no change", "least_change_taken_as_resolved": "0.45 eV"}}}, "no_result": "The electrons did not reach self-consistency.", "run_times": ["structure search with the learned potential PET-MAD and D3 (70 atoms): 98 s on 16 vCPUs (AMD EPYC).", "a step, with no result: 5,495 s on 16 vCPUs (Intel Xeon).", "r²SCAN+rVV10 relaxation of a slab in our DFT code (30 atoms): 113 s on 16 vCPUs (Intel Xeon).", "r²SCAN+rVV10 relaxation of a slab in our DFT code (40 atoms): 403 s on 16 vCPUs (Intel Xeon).", "r²SCAN+rVV10 single point of a slab in our DFT code (30 atoms): 41 s on 16 vCPUs (AMD EPYC).", "r²SCAN+rVV10 single point of a slab in our DFT code (40 atoms): 470 s on 16 vCPUs (Intel Xeon)."]}